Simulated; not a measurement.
{"formula": "Sc2O3", "space_group": "Ia-3", "property": "a calculation that gave no result", "of": {"calculation": "a search for hops in a learned potential", "settings": {"ion": "O", "by": "interstitial"}}, "method": {"name": "a search for hops in a learned potential, for the crystal as relaxed in r²SCAN", "program": "UPET 0.3.1, and our DFT code"}, "notes": ["The remaining notes are on the crystal's structure and ground state.", "The gap in r²SCAN is typically 20 to 30% too narrow, by our tests."], "caution": "The crystal's structure or ground state is in some doubt; see the notes after the results.", "structure": {"cell": {"a": 9.836}, "sites": [["Sc", "8a", 0, 0, 0], ["Sc", "24d", 0.2859, 0, 0.25], ["O", "48e", 0.0955, 0.1415, 0.6312]], "relaxed_in": "r²SCAN", "starting_structure": "a measured one from the Crystallography Open Database"}, "ground_state": {"method": "r²SCAN", "program": "our DFT code", "energy_above_hull_meV_per_atom": 0, "magnetic_order": "none"}, "notes_on_the_results": {"notes": ["No barrier is given for interstitial O, since the search in the learned potential failed to reach the saddle of a hop that may decide the barrier, and a second search, in PET-OMat, gave no sound path either. So DFT had no sound path to calculate. The search ran in the learned potential PET-MAD, in a supercell of 80 atoms that repeats every 9.8 Å, with the crystal's lattice held. The interstitial and its saddles were then relaxed again in a cell of 320 atoms (17.0 Å), whose energies are given. The potential has no notion of charge. The interstitial can rest in several forms. Form A is at (0.14, 0.14, 0.14), with 4 Sc at 2.05 to 2.09 Å and 6 O at 2.43 to 2.49 Å. Form B, which is 1.20 eV higher, is a pair of O atoms 1.45 Å apart that share one O site. Energies are counted from the interstitial's lowest form. The interstitial's lowest hops are one from form A to form B, in which 2 atoms move together, by 1.53 and 0.79 Å, with its saddle at 1.20 eV; one from form B to form B, in which 3 atoms move together, by 2.24, 0.79 and 0.79 Å, at 1.44 eV. Of 6 candidate hops, 2 were followed to a saddle. Halfway along, and roughly relaxed by the potential in the smaller cell, one hop whose saddle wasn't reached lies at 1.13 eV. The search broke down there, so that is no result. Its band had its highest image at 1.56 eV when given up, which is no result either. The search was then repeated with PET-OMat as the potential. As the potential relaxes them, without DFT, the hops that it followed to a saddle cross the crystal in all three directions at 1.39 eV, which is at best an upper limit. That figure doesn't count as a value. Halfway along, and roughly relaxed by the potential in the smaller cell, one hop whose saddle wasn't reached lies at 0.81 eV. The search broke down there, so that is no result. Its band had its highest image at 13.79 eV when given up, which is no result either. Every barrier, place, length and energy here, but the perfect crystal's, comes from structures that the learned potential relaxed and DFT didn't. Fixed settings of the search for hops, unless a run says otherwise: BFGS relaxes the defect's forms to 0.015 eV/Å or for 150 steps, whichever comes first. A band starts with 5 to 9 images between its ends, and has springs of 1 eV/Å² and the improved tangent. FIRE moves it to 0.3 eV/Å or for 25 steps, and then, with its top image climbing and looser limits for the others, to 0.04 eV/Å or for 80 steps. A band that passes a resting place is split there. A top image that hasn't settled is then moved on its own, by BFGS. A hop is given up if its ends relax to other places, if over 0.12 eV/Å is left on its top image, or if an atom jumps over 2.2 Å between images. In a larger cell BFGS relaxes each form and saddle to 0.01 eV/Å or for 110 steps, with a saddle kept from moving along its band. Any band still running 120 minutes into the search is stopped, and so is any relaxation at 180 minutes. Within one search, any second potential only recalculates the energies, with no atom moved, and its figures aren't given here.", "The remaining notes are on the crystal's structure and ground state.", "Only estimates put some other structures of this formula higher, so one may still be lower. They rest partly on a stored DFT result in ABINIT's r²SCAN, shifted by a fit to the scale of our DFT code's r²SCAN, and partly on a structure that a learned potential relaxed, and DFT didn't."]}, "run_times": {"this_calculation": ["The learned potential PET-MAD, relaxations and nudged elastic bands for an interstitial's hops (81 atoms, at least 2 paths, minima and saddles relaxed again with 321 atoms): 11 min on 16 vCPUs (AMD EPYC).", "The learned potential PET-OMat, relaxations and nudged elastic bands for an interstitial's hops (81 atoms, at least 3 paths, minima and saddles relaxed again with 321 atoms): 17 min on 16 vCPUs (AMD EPYC).", "Together these used 7.3 vCPU-hours."]}}